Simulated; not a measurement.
{"formula": "Hf2ZrCu", "space_group": "P4/mmm", "property": "relaxed structure and formation energy", "method": {"name": "r²SCAN", "program": "dft", "known_error": "On alloys and other crystals with few anions or none in our tests, it missed measured formation enthalpies by 0.05 eV per atom and volumes by 1.5% on average. Its competing phases and elements may have used any of our builds. Put on one zero, their energies agreed within 0.13 meV per atom in nine of ten, but about one magnetic run in fifty ended in another state."}, "notes": ["A learned potential took the relaxation's first steps, and DFT finished it. No distortion of lower symmetry was looked for, except any that an order of spins or orbitals brings, so the crystal may be unstable against one.", "The values with spin–orbit coupling rest on a further run, with no atom moved. All the others leave it out.", "The hull is built from a list of measured and predicted phases of these elements, in the same method. Most of those were relaxed by a learned potential and then loosely by DFT, which in a few left the potential's cell as it was.", "In our tests the cohesive energies of 22 transition metals missed by 0.4 eV per atom on average, and a compound carries its elements' errors in proportion.", "The states at the Fermi level are averaged over about 0.1 eV.", "The formation energy is relative to hcp Hf, ω-Zr (lower in r²SCAN than its usual form) and fcc Cu.", "Our list of phases has no other structure of this formula, so none was compared."], "values": {"formation_energy_eV_per_atom": -0.067, "energy_above_hull_meV_per_atom": 53, "cohesive_energy_eV_per_atom": 5.64, "band_gap_eV": 0.0, "states_at_fermi_level_per_eV_per_atom": 0.67, "unenhanced_sommerfeld_coefficient_mJ_per_K2_per_mol_of_atoms": 1.58, "density_g_per_cm3": 10.79, "volume_Å3_per_atom": 19.68, "magnetic_order": "none", "formation_energy_with_spin_orbit_eV_per_atom": -0.07, "band_gap_with_spin_orbit_eV": 0.0, "states_at_fermi_level_with_spin_orbit_per_eV_per_atom": 0.61, "dimensions_of_bonding": 3, "is_polar": false, "nearest_neighbours_Å": {"Hf–Cu": 2.82, "Hf–Zr": 3.15}, "neighbours": {"Hf": "4 Cu at 2.82 Å, 4 Zr at 3.15 Å and 5 Hf (4 at 3.17 and 1 at 3.41 Å)", "Zr": "8 Hf at 3.15 Å and 4 Zr at 3.17 Å [cuboctahedron]", "Cu": "8 Hf at 2.82 Å and 4 Cu at 3.17 Å [distorted cuboctahedron]"}, "shortest_distances_of_other_pairs_Å": {"Zr–Cu": 3.92}, "lowest_mixture_of_other_formulas": [{"formula": "Hf2Cu", "space_group": "I4/mmm", "share_of_atoms": 0.5, "formation_energy_eV_per_atom": -0.153, "structure_is_from": "the Materials Project"}, {"formula": "HfZr2", "space_group": "P6/mmm", "share_of_atoms": 0.25, "formation_energy_eV_per_atom": -0.03, "structure_is_from": "OQMD"}, {"formula": "HfZrCu", "space_group": "I4mm", "share_of_atoms": 0.25, "formation_energy_eV_per_atom": -0.143, "structure_is_from": "OQMD"}], "energy_above_that_mixture_meV_per_atom": 53}, "structure": {"cell": {"a": 3.17, "c": 7.833}, "sites": [["Hf", "2g", 0, 0, 0.2825], ["Zr", "1c", 0.5, 0.5, 0], ["Cu", "1d", 0.5, 0.5, 0.5]], "relaxed_in": "r²SCAN", "before_relaxation": {"source": "a calculated one from the Alexandria database", "space_group": "P4/mmm", "cell": {"a": 3.187, "c": 7.835}, "sites": [["Hf", "2g", 0, 0, 0.2803], ["Zr", "1c", 0.5, 0.5, 0], ["Cu", "1d", 0.5, 0.5, 0.5]]}}, "notes_on_the_results": {"notes": ["No lower state came from starting with parallel or opposed spins. The first, coarse run had moments, which died in the relaxation."]}, "run_times": {"relaxation_and_ground_state": ["The learned potential PET-MAD, first guess at the structure, which DFT may not use (4 atoms): 12 s on 4 vCPUs (AMD EPYC).", "r²SCAN single point, 11 runs: from 6 s (4 atoms, 384 k-points, light settings) to 23 s (8 atoms, 256 k-points, spin-polarised, light settings) on 4 vCPUs (AMD EPYC), summing to 2.3 min.", "r²SCAN relaxation, 2 runs (4 atoms, 486 k-points, spin-polarised, 5 steps): 22 to 25 s each on 4 vCPUs (AMD EPYC).", "r²SCAN relaxation (4 atoms, 2,700 k-points, 4 steps): 13 s on 16 vCPUs (AMD EPYC).", "r²SCAN single point with band energies (4 atoms, 576 k-points, bands at 256 k-points): 18 s on 4 vCPUs (AMD EPYC).", "r²SCAN single point with density of states (4 atoms, 2,000 k-points): 23 s on 4 vCPUs (AMD EPYC).", "r²SCAN+SOC single point with density of states (4 atoms, 2,000 k-points): 20 s on 16 vCPUs (AMD EPYC).", "Together these used 25 vCPU-minutes."]}}